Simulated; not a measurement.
{"formula": "LaPdSbO6", "space_group": "P312", "property": "point defect", "of": {"defect": "O vacancy"}, "method": {"name": "r²SCAN supercell at one k-point, searched from several starting structures in PBEsol, corrected for its size, and set against HSE06's band edges", "program": "VASP 6.6.1, with our DFT code for the band edges and the permittivity, and pydefect 0.10.1 for the correction", "known_error": "Seven anion vacancies' levels were 0.6 eV from measured ones on average; formation energies were 0.5 eV off for Schottky and Frenkel pairs, nearly all in halides, and a like calculation of neutral oxygen vacancies was 0.8 eV off."}, "notes": ["Charges from +2 to −2 were calculated, in a supercell of 72 atoms whose images lie 10.5 Å apart. There, at one mean-value k-point, away from Γ, VASP relaxed eleven defect structures with PBEsol, and then, with r²SCAN, the best at each charge that the defect held. A relaxation stops, often at its first step in the second functional, once it is predicted to gain under 4 meV more in the first or 8 meV in the second, and that gain is counted. One that runs out of steps may have up to 50 meV left. The size correction (after Kumagai and Oba) uses a static permittivity of 12.9 to 15.3 by axis.", "The band edges are HSE06's, by our DFT code, 3.6 eV apart. Aligned by the mean electrostatic potential, HSE06's valence-band top lies 0.92 eV below r²SCAN's, and its conduction-band bottom 0.44 eV above r²SCAN's, whose gap is 2.19 eV with the supercell's settings. These values leave out spin–orbit coupling, which narrows the ground state's gap by 0.05 eV. Unless it is said below, a deep level stays put while those edges move, so its depth changes by that edge's shift.", "The remaining notes are on the crystal's structure and ground state.", "In our tests on compounds of Rh, Ir, Pd, Pt or Au with oxygen or a halogen, the gap in r²SCAN was typically 30 to 50% narrower than HSE06's, which may itself be too wide."], "caution": "Some of these results are doubtful; see the notes after them.", "values": {"stable_charges": null, "transition_levels": null, "formation_energy_with_fermi_level_at_valence_band_top_eV": null, "formation_energy_with_fermi_level_in_mid_gap_eV": null}, "structure": {"cell": {"a": 5.232, "c": 5.237}, "sites": [["La", "1a", 0, 0, 0], ["Pd", "1d", "1/3", "2/3", 0.5], ["Sb", "1f", "2/3", "1/3", 0.5], ["O", "6l", 0.3673, 0.0014, 0.7107]], "relaxed_in": "r²SCAN", "starting_structure": "a calculated one, made by putting other elements into a structure from the Materials Project or the Crystallography Open Database and relaxing it with the learned potential PET-OMat"}, "ground_state": {"method": "r²SCAN", "program": "our DFT code", "energy_above_hull_meV_per_atom": 0, "magnetic_order": "none"}, "notes_on_the_results": {"notes": ["The defect's levels aren't settled, since at a charge of −1 a run didn't finish or didn't settle.", "The study goes on without counting those runs of the defect, so none of the numbers below is settled. As the Fermi level rises through the gap, the defect's charge goes from +2 to +1, then 0, then −1, then −2. (+2/+1) lies 1.03 eV above the valence-band top and 2.52 eV below the conduction-band bottom. (+1/0) lies 1.81 eV above the valence-band top and 1.74 eV below the conduction-band bottom. (0/−1) lies 3.12 eV above the valence-band top and 0.43 eV below the conduction-band bottom. (−1/−2) lies 3.35 eV above the valence-band top and 0.20 eV below the conduction-band bottom.", "At a charge of +2, its nearest Sb (at first 1.99 Å away) moves about 0.3 Å outwards, and its nearest Pd (at first 2.00 Å away) moves about 0.1 Å outwards. At a charge of +1, with one unpaired electron and 86% of the atoms' spin on one Pd and one O, its nearest Sb (at first 1.99 Å away) moves about 0.25 Å outwards, and its nearest Pd (at first 2.00 Å away) moves by under 0.05 Å on average. At a charge of 0, its nearest Sb (at first 1.99 Å away) moves about 0.05 Å outwards, and its nearest Pd (at first 2.00 Å away) moves about 0.15 Å inwards. At a charge of −1, with one unpaired electron and 47% of the atoms' spin on one Pd and one Sb, its nearest Sb (at first 1.99 Å away) moves about 0.15 Å inwards, and its nearest Pd (at first 2.00 Å away) moves about 0.15 Å inwards. At a charge of −2, its nearest Sb (at first 1.99 Å away) moves about 0.3 Å inwards, and its nearest Pd (at first 2.00 Å away) moves about 0.1 Å inwards.", "Formation energy, not settled: 2.26 eV with the Fermi level in mid-gap (−0.54 eV at the valence-band top and 1.67 eV at the conduction-band bottom), with a chemical potential, counted from the element at 0 K, of −0.51 eV for O, in equilibrium with solid LaSbO₄ from the Materials Project and solid PdO from the Materials Project. By these energies the crystal can't form from O₂ at 1000 K and 1 bar (−1.10 eV for O), so the growth that needs the least of that gas is taken, whether or not it is the best. Where the energy is below zero, the defect would form until it had moved the Fermi level.", "At a charge of 0 the defect can capture a hole from the valence-band top, which frees 1.81 eV. Its luminescence isn't settled, since its levels aren't, so these numbers are only for information. The atoms then move, by 5.3 amu^½ Å in mass-weighted distance, and give 0.95 eV to phonons, so the emission peaks at 0.86 eV. Of that relaxation, 0.25 eV is the correction for the cell's size, mostly for the ions' polarisation beyond it. The motion and its forces are only those within the cell. By the forces that set off that motion, the phonons' mean energy is 33 meV, and so the Huang–Rhys factor is 29. That makes the band 0.42 eV wide at half its height in the cold, and 0.55 eV at 300 K. The two states' parabolas cross 0.20 eV up, which is the classical barrier to capture without light. Any error in HSE06's gap passes into these energies.", "At a charge of −1 at least one starting structure didn't settle, or rearranged the whole cell, and is left out. That near the conduction-band bottom, and at so high a charge, (−1/−2) may not lie in the gap at all, given the error of the correction for the cell's size."]}, "run_times": {"this_property": ["Our DFT code, r²SCAN single point (9 atoms, 81 k-points): 6 s on 4 vCPUs (AMD EPYC).", "Our DFT code, HSE06 single point with band energies (9 atoms, 81 k-points, bands at 7 k-points): 1.8 min on 16 vCPUs (AMD EPYC).", "Our DFT code, r²SCAN single point with band energies (9 atoms, 6×6×6 k-mesh, bands at 4 k-points): 10 s on 4 vCPUs (AMD EPYC).", "Our DFT code, r²SCAN DFPT Γ-point phonons, permittivity and Born charges with their ground state (9 atoms, 5×5×5 k-mesh, further k-points of its own for the field's response): 99 s on 4 vCPUs (Intel Xeon Platinum 8259CL).", "pydefect, finite-size charge corrections, 14 runs: 2 to 3 s each on 4 vCPUs (AMD EPYC), summing to 30 s.", "Its runs, timed or not, include those on the perfect crystal, and any on an element, but not those behind its hull of competing phases."]}}